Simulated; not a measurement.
{"formula": "Ag6InF12", "space_group": "R-3", "property": "band gap", "method": {"name": "HSE06, without phonons or spin–orbit coupling", "program": "dft", "known_error": "We have no test on such magnets, and in our tests on 44 magnetic insulators of 3d metals HSE06 missed the measured gap by 0.7 eV on average."}, "notes": ["HSE06 with spin–orbit coupling isn't set up here for magnets.", "Spin–orbit coupling, which is left out, may change this gap.", "Coordinates of k are in the reciprocal axes of the conventional cell.", "The remaining notes are on the crystal's structure and ground state.", "r²SCAN can choose the wrong magnetic order, or give one to a crystal that really has none."], "values": {"band_gap_eV": 0.33, "gap_type": "direct", "valence_top_at": "zone-boundary point k = (0.5, 0, 0.5)", "conduction_bottom_at": "zone-boundary point k = (0.5, 0, 0.5)", "least_direct_gap_eV": 0.33, "band_gap_with_spin_orbit_eV": null, "sizes_of_the_largest_moments_within_atomic_spheres_μB": {"Ag": 0.33, "F": 0.13}}, "structure": {"cell": {"a": 10.173, "c": 9.447}, "sites": [["Ag", "18f", 0.0419, 0.2528, 0.6503], ["In", "3a", 0, 0, 0], ["F", "18f", 0.0141, 0.2287, 0.3984], ["F", "18f", 0.0386, 0.188, 0.8814]], "relaxed_in": "r²SCAN", "starting_structure": "a calculated one from the Alexandria database"}, "ground_state": {"method": "r²SCAN", "program": "dft", "energy_above_hull_meV_per_atom": 9, "band_gap_eV": 0.11, "magnetic_order": "ferromagnetic"}, "notes_on_the_results": {"notes": ["Both edges belong to the minority spin."]}, "run_times": {"this_property": ["HSE06 single point with band energies, 2 runs (19 atoms, 28 k-points, spin-polarised): 71 s (bands at 3 k-points) and 83 s (bands at 7 k-points) on 16 vCPUs (AMD EPYC).", "PBEsol+U single point, 2 runs (19 atoms, 3×3×3 k-mesh, spin-polarised): 9 to 12 s each on 4 vCPUs (AMD EPYC).", "PBEsol+U search for the lowest filling of the orbitals (19 atoms, 3×3×3 k-mesh, spin-polarised, light settings): 48 s on 4 vCPUs (AMD EPYC).", "HSE06 single point with band energies (19 atoms, 28 k-points, bands at 3 k-points, spin-polarised): 2.9 min on 16 vCPUs (AMD EPYC).", "Together these used 91 vCPU-minutes."]}}